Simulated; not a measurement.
{"formula": "C10H20O3S2", "space_group": "P-1", "property": "spin–orbit splittings at the band edges", "method": {"name": "r²SCAN with spin–orbit coupling", "program": "dft", "known_error": "In our tests on 11 semiconductors with no atom heavier than tellurium, r²SCAN's split-off energies were typically 5% under the measured ones (in Carrier and Wei, arXiv:cond-mat/0403409), while its gaps are usually too narrow, and its spin splittings have had only one test against measurement (Sakano et al., arXiv:1205.3005)."}, "notes": ["The bands, and so the gap, were made self-consistent with spin–orbit coupling, with no atom moved.", "The crystal has an inversion, which with time reversal keeps every level twofold, so no band's spins are split.", "Coordinates of k are in the reciprocal axes of the conventional cell.", "The remaining notes are on the crystal's structure and ground state.", "In a crystal of molecules, the gap in r²SCAN+rVV10 was typically 35 to 45% narrower than by G₀W₀ in our tests."], "structure": {"cell": {"a": 7.058, "b": 9.023, "c": 9.894, "alpha": 80.3, "beta": 86.04, "gamma": 74.28}, "sites": [["C", "2i", 0.0233, 0.1541, 0.3075], ["C", "2i", 0.0408, 0.142, 0.1554], ["C", "2i", 0.0731, 0.7123, 0.3259], ["C", "2i", 0.1983, 0.5711, 0.4121], ["C", "2i", 0.2227, 0.5933, 0.9907], ["C", "2i", 0.2241, 0.1868, 0.7887], ["C", "2i", 0.2766, 0.4951, 0.8771], ["C", "2i", 0.3899, 0.3171, 0.4025], ["C", "2i", 0.3931, 0.2305, 0.8425], ["C", "2i", 0.4138, 0.1757, 0.3338], ["H", "2i", 0.0199, 0.7251, 0.6746], ["H", "2i", 0.0428, 0.8111, 0.3831], ["H", "2i", 0.0854, 0.904, 0.6413], ["H", "2i", 0.1042, 0.0207, 0.1412], ["H", "2i", 0.0892, 0.5776, 0.0472], ["H", "2i", 0.1357, 0.2109, 0.1002], ["H", "2i", 0.1294, 0.5464, 0.5133], ["H", "2i", 0.1519, 0.7425, 0.2298], ["H", "2i", 0.1349, 0.1461, 0.8752], ["H", "2i", 0.1531, 0.516, 0.809], ["H", "2i", 0.2823, 0.0905, 0.7296], ["H", "2i", 0.3386, 0.5964, 0.4278], ["H", "2i", 0.341, 0.5599, 0.0642], ["H", "2i", 0.3629, 0.2894, 0.5133], ["H", "2i", 0.401, 0.5241, 0.8152], ["H", "2i", 0.4045, 0.2091, 0.2226], ["H", "2i", 0.4774, 0.2796, 0.7573], ["H", "2i", 0.4392, 0.9008, 0.6452], ["H", "2i", 0.4923, 0.1248, 0.8958], ["H", "2i", 0.4724, 0.646, 0.6131], ["O", "2i", 0.1052, 0.3171, 0.7046], ["O", "2i", 0.2329, 0.4402, 0.3431], ["O", "2i", 0.3326, 0.3356, 0.9391], ["S", "2i", 0.1945, 0.7985, 0.9297], ["S", "2i", 0.2505, 0.0533, 0.3962]], "relaxed_in": "r²SCAN+rVV10", "starting_structure": "a measured one from the Crystallography Open Database"}, "values": {"r²SCAN_gap_without_the_coupling_eV": 4.72, "r²SCAN_gap_with_the_coupling_eV": 4.72, "valence_top_at": "zone-boundary point k = (0, 0, 0.5)", "conduction_bottom_at": "near k = (0.25, 0.21, −0.04)", "valence_spin_splitting_meV": 0, "valence_spin_splitting_coefficient_α_eV_Å": 0, "conduction_spin_splitting_meV": 0, "conduction_spin_splitting_coefficient_α_eV_Å": 0}, "ground_state": {"method": "r²SCAN+rVV10", "program": "dft", "energy_above_hull_meV_per_atom": 162, "magnetic_order": "none"}, "notes_on_the_results": {"notes": ["Without the coupling, neither edge is a threefold level that lies clear of the other bands, so no split-off energy is given."]}, "run_times": {"this_property": ["r²SCAN single point, 2 runs (70 atoms): 12 s (18 k-points) and 29 s (72 k-points) on 16 vCPUs (Intel Xeon).", "r²SCAN single point with band energies, 3 runs (70 atoms, 18 k-points): from 10 s (bands at 30 k-points) to 45 s (bands at 76 k-points) on 16 vCPUs, summing to 72 s.", "r²SCAN+SOC single point with band energies (70 atoms, 18 k-points, with a search for the band edges over many further k-points): 39 s on 16 vCPUs (Intel Xeon).", "Together these used 41 vCPU-minutes."]}}